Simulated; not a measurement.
{"formula": "C6H6N4", "space_group": "P2_1/c", "property": "effective masses", "method": {"name": "r²SCAN+rVV10 without spin–orbit coupling or phonons, as the bare bands' conductivity masses, averaged over each edge's carriers at 300 K", "program": "The DFT code and BoltzTraP2 26.3.1"}, "notes": ["A carrier's mass is the harmonic mean over directions.", "The distance to the next band is the least at one k-point, among the states within 0.1 eV of the edge.", "Coordinates of k are in the reciprocal axes of the conventional cell.", "The remaining notes are on the crystal's structure and ground state.", "In a crystal of molecules, the gap in r²SCAN+rVV10 was typically 35 to 45% narrower than by G₀W₀ in our tests."], "caution": "Some of these results are doubtful; see the notes after them.", "structure": {"cell": {"a": 4.806, "b": 9.78, "c": 6.839, "beta": 110.82}, "sites": [["C", "4e", 0.0625, 0.0628, 0.0525], ["C", "4e", 0.0843, 0.2241, 0.6352], ["C", "4e", 0.3467, 0.0879, 0.1903], ["H", "4e", 0.0258, 0.1188, 0.6487], ["H", "4e", 0.4549, 0.7277, 0.6557], ["H", "4e", 0.4605, 0.5232, 0.2489], ["N", "4e", 0.0999, 0.6823, 0.4798], ["N", "4e", 0.3557, 0.2236, 0.2405]], "relaxed_in": "r²SCAN+rVV10", "starting_structure": "a measured one from the Crystallography Open Database"}, "values": {"electron_mass_mₑ": 2.6, "electron_masses_by_direction_mₑ": {"along b": 2.0, "at 7° from the normal to the ab plane": 2.1, "at 7° from a": 5.6}, "electron_density_of_states_mass_mₑ": 4.1, "effective_density_of_conduction_states_at_300_K_per_cm3": 2.1e+20, "conduction_bottom_at": "near k = (0.3, 0, 0.15)", "distance_to_the_next_conduction_band_eV": 0.15, "hole_mass_mₑ": 5.3, "hole_masses_by_direction_mₑ": {"along b": 3.1, "at 4° from c": 4.5, "at 4° from the normal to the bc plane": 36}, "hole_density_of_states_mass_mₑ": 6.5, "effective_density_of_valence_states_at_300_K_per_cm3": 4.1e+20, "valence_top_at": "zone-boundary point k = (0.5, 0, 0)", "distance_to_the_next_valence_band_eV": 0.01}, "ground_state": {"method": "r²SCAN+rVV10", "program": "dft", "energy_above_hull_meV_per_atom": 161, "magnetic_order": "none"}, "notes_on_the_results": {"notes": ["The remaining notes are on the crystal's structure and ground state.", "Its volume ends 7% smaller than in the measured structure from which it began. The calculation leaves out thermal and zero-point expansion."], "on_the_method": {"known_error": "We have no test on crystals of molecules or on bands as narrow as its holes', whose masses depend strongly on the functional, and whose real carriers often hop as small polarons."}}, "run_times": {"this_property": ["r²SCAN+rVV10 single point with band energies, 6 runs (32 atoms, 40 k-points): from 5 s (bands at 2 k-points) to 16 s (bands at 320 k-points) on 16 vCPUs (AMD EPYC), summing to 67 s.", "BoltzTraP2, band interpolation and Boltzmann transport (32 atoms, 5 bands, 563 irreducible k-points): 6 s on 4 vCPUs (AMD EPYC).", "Together these used 18 vCPU-minutes."]}}